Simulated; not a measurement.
{"formula": "FeCo3Zn2", "space_group": "Cmmm", "property": "relaxed structure and formation energy", "method": {"name": "r²SCAN", "program": "dft", "known_error": "On magnetic metals in our tests, it missed measured formation enthalpies by 0.08 eV per atom and volumes by 2% on average. Its competing phases and elements may have used any of our builds. Put on one zero, their energies agreed within 0.13 meV per atom in nine of ten, but about one magnetic run in fifty ended in another state."}, "notes": ["A learned potential took the relaxation's first steps, and DFT finished it. No distortion of lower symmetry was looked for, except any that an order of spins or orbitals brings, so the crystal may be unstable against one.", "The hull is built from a list of measured and predicted phases of these elements, in the same method. Most of those were relaxed by a learned potential and then loosely by DFT, which in a few left the potential's cell as it was.", "In our tests the cohesive energies of 22 transition metals missed by 0.4 eV per atom on average, and a compound carries its elements' errors in proportion.", "The states at the Fermi level are averaged over about 0.1 eV.", "A label such as Co1 counts that element's sites, in the structure's order.", "Our list of phases has no other structure of this formula, so none was compared.", "r²SCAN puts the magnetic metals Cr, Fe and Co too low in energy beside many of their compounds, so one that has been made can seem unstable, most of all where that element is among its competing phases. In our tests, the formation energies of CoSb, Co₂P, Zr₂Co, HfCo₂, FeGe, FeSi and Cr₃Si lay about 0.1 to 0.2 eV per atom above measured ones, but those of Pt's alloys with Cr or Fe (CrPt₃, FePt, FePt₃ and Fe₃Pt) lay about as far below.", "r²SCAN can give a metal moments that are too large, or that the real one lacks, and can choose the wrong order."], "caution": "Some of these results are doubtful; see the notes after them.", "structure": {"cell": {"a": 4.086, "b": 12.222, "c": 5.593}, "sites": [["Fe", "4i", 0, 0.1661, 0], ["Co", "4k", 0, 0, 0.242], ["Co", "8n", 0, 0.3317, 0.2394], ["Zn", "2b", 0.5, 0, 0], ["Zn", "2c", 0.5, 0, 0.5], ["Zn", "4j", 0, 0.1666, 0.5]], "relaxed_in": "r²SCAN", "before_relaxation": {"source": "a calculated one from the Alexandria database", "space_group": "Cmmm", "cell": {"a": 4.021, "b": 12.071, "c": 5.812}, "sites": [["Fe", "4i", 0, 0.1649, 0], ["Co", "4k", 0, 0, 0.2457], ["Co", "8n", 0, 0.3303, 0.2384], ["Zn", "2b", 0.5, 0, 0], ["Zn", "2c", 0.5, 0, 0.5], ["Zn", "4j", 0, 0.1667, 0.5]]}}, "values": {"formation_energy_eV_per_atom": 0.0, "energy_above_hull_meV_per_atom": 111, "cohesive_energy_eV_per_atom": 3.63, "band_gap_eV": 0.0, "states_at_fermi_level_per_eV_per_atom": 0.63, "unenhanced_sommerfeld_coefficient_mJ_per_K2_per_mol_of_atoms": 1.49, "density_g_per_cm3": 8.64, "volume_Å3_per_atom": 11.64, "magnetic_order": "antiferromagnetic", "kind_of_order_is_decided_in_this_method": false, "net_moment_μB_per_formula_unit": 0.0, "dimensions_of_bonding": 3, "is_polar": false, "nearest_neighbours_Å": {"Fe–Co": 2.43, "Co–Zn": 2.45}, "neighbours": {"Fe": "8 Co (2 at 2.43 and 6 at 2.44 Å), 4 Zn (2 at 2.80 and 2 at 2.88 Å) and 2 Fe at 2.89 Å", "Co1": "2 Fe at 2.44 Å, 6 Zn (2 at 2.45 and 4 at 2.50 Å) and 6 Co (1 at 2.71, 1 at 2.89 and 4 at 2.90 Å)", "Co2": "3 Fe (1 at 2.43 and 2 at 2.44 Å), 5 Zn at 2.45 to 2.52 Å and 6 Co at 2.68 to 2.91 Å", "Zn1": "8 Co at 2.45 Å, 2 Zn at 2.80 Å and 4 Fe at 2.88 Å", "Zn2": "8 Co (4 at 2.50 and 4 at 2.52 Å) and 6 Zn (2 at 2.80 and 4 at 2.88 Å)", "Zn3": "8 Co (2 at 2.49, 2 at 2.50 and 4 at 2.51 Å), 2 Fe at 2.80 Å and 4 Zn (2 at 2.88 and 2 at 2.89 Å)"}, "lowest_mixture_of_other_formulas": [{"formula": "Co2Zn3", "space_group": "P4_132", "share_of_atoms": 0.556, "formation_energy_eV_per_atom": -0.069, "structure_is_from": "our own calculations"}, {"formula": "Fe3Co4", "space_group": "I4/mmm", "share_of_atoms": 0.389, "formation_energy_eV_per_atom": -0.189, "structure_is_from": "Alexandria"}, {"formula": "Co", "share_of_atoms": 0.056}], "energy_above_that_mixture_meV_per_atom": 111}, "notes_on_the_results": {"notes": ["The formation energy is relative to ferromagnetic bcc Fe, ferromagnetic fcc Co (lower in r²SCAN than its usual form) and hcp Zn.", "The magnetic order is undecided, since the lowest states are too close to rank with confidence."]}, "run_times": {"relaxation_and_ground_state": ["The learned potential PET-OMat, first guess at the structure, which DFT may not use (12 atoms): 12 s on 4 vCPUs (AMD EPYC).", "r²SCAN single point, 20 runs (12 atoms): from 10 s (216 k-points, light settings) to 2.2 min (216 k-points, spin-polarised, light settings) on 4 vCPUs (AMD EPYC), summing to 13 min.", "r²SCAN single point, 47 runs (spin-polarised): from 14 s (24 atoms, 108 k-points, light settings) to 50 s (12 atoms, 216 k-points, light settings) on 16 vCPUs, summing to 17 min.", "r²SCAN relaxation, 3 runs (spin-polarised): from 28 s (12 atoms, 270 k-points, 10 steps) to 59 s (12 atoms, 270 k-points, 7 steps) on 16 vCPUs (AMD EPYC), summing to 2.2 min.", "r²SCAN single point with band energies (24 atoms, 288 k-points, bands at 147 k-points, spin-polarised): 68 s on 16 vCPUs (AMD EPYC).", "Together these used 6.4 vCPU-hours."]}}